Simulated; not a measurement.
{"film": "amorphous In–Zn oxide (In:Zn = 2:1)", "defect": "an oxygen vacancy", "series": "Oxygen vacancies in amorphous In–Zn oxide (In:Zn = 2:1), from site to site", "method": "Plane-wave PAW DFT in our DFT code, at the one k-point (¼, ¼, ¼) and at the film's own fixed lattice. r²SCAN found the structures, with the middle of a smooth cutoff at 330 eV in the searches and then at 540 eV. HSE06, DD-PBE0 and HISS are single points at those structures, at 510 eV. DD-PBE0 has 1/ε∞ = 0.246 of exact exchange, by the film's calculated ε∞, and HISS is a double range-separated hybrid. An even number of electrons was relaxed without spin, and then tested for a lower magnetic state in r²SCAN, but in the hybrids only at saddles with a narrow gap. \"HSE06, relaxed\" is no single point, but has each structure converged again in HSE06. At each charge DFT relaxed starting structures about the site, and for a full shell that stayed there a learned potential proposed more. The lowest form at the site was taken, which needn't be the lowest in the cell. Where hops were searched, it then settled, step by step, into any lower minimum that it reaches with its electrons kept, either over less than 0.2 eV or, if that minimum is no hop away, by a way no higher than its lowest hop. Values are for the settled form unless they say otherwise. A vacancy lies at that O site of the perfect film which is left over when all O are matched to those by the least movement, so it can move while trapped electrons stay on some of the same metals. An ionised one often settles at another site, and its main level then includes that move. Annealing, which wasn't done, would let an ionised one find lower sites and the glass close up further about it, and so raise its levels. A formation energy has the Fermi level at the conduction edge, counts O from ½O₂ and H from ½H₂ at rest, and has Kumagai and Oba's correction for a charge's images. A level (q/q′) is the Fermi level at which those charges tie. Levels are counted from the same method's conduction edge in the perfect cell, with its atoms at rest, so a negative one is in the gap and a positive one in the band. That edge is at Γ, from a 2×2×2 mesh. Electrons that spread over more than a quarter of the atoms are the band's, and give no value. Atoms' shares and charges, lengths and harmonic wavenumbers are r²SCAN's. A free energy adds the ideal gas and three modes for each atom that comes or goes, and no other change in the film's vibrations or edges. To see whether the glass itself had relaxed, each full shell's form was undone, with any missing O put back in the best of up to 25 holes. A form one hop away wasn't, and may include such a gain. It's the end of one of the lowest few hops, and others may end lower. In, Ga and Zn count as bonded to O within 2.65, 2.35 and 2.5 Å, and to H within 2.45, 2.2 and 2.25. A bond to O is broken or made if it passes that by 0.15 Å on both sides. Coordinates are in Å from the O, the vacant site, the H or the middle of two H.", "film's_making": "The film is modelled by 8 cubic, periodic and stoichiometric cells of 168 atoms, with no surface and no hydrogen of their own. A learned potential cooled each from a melt, at 30 K/ps from 1,900 to 700 K, at no pressure. Most compositions were cooled more slowly, but those like this one then tend to crystallise. r²SCAN relaxed the cells to zero pressure, though a cube keeps a shear stress of about 1 GPa, and aged them: it put a vacancy (neutral, and +2) or a proton at each O, or a hydride beside each metal atom, relaxed, undid that and relaxed again, and kept any form that was over 0.04 eV lower with no O–O or metal–metal bond. A wider search can still find lower ones. A sputtered or ALD film isn't made so, and its structure may differ.", "known_errors": "At 34 sites r²SCAN's search was repeated with twice the effort and another seed. Of their 60 forms, 49 kept their energy within 0.05 eV. Seven came out lower, by up to 0.4 eV (about 30% of r²SCAN's gap), and four higher, by up to 0.75. Forms in five compositions were relaxed again in cells eight times as large, in r²SCAN at the lower cutoff and with no new search. Some bare vacancies then gave their electrons to the band, and fell by 0.4 to 1.5 eV (30% of r²SCAN's gap or more), so the small cell can hold forms that a film wouldn't. They were all three neutral ones whose filled level lay within 0.3 eV of the conduction edge, three of 13 from there to 0.7, and seven of nine at +1 within 0.6, but none of 13 deeper forms. With electrons kept at the defect, 39 levels moved by 0.05 eV (root mean square; 4% of that gap), and 81 formation energies by 0.06, but 20 others, in which more than five atoms move over 0.5 Å, by 0.18 (15%). At the same structures, 16 r²SCAN levels differed in VASP by 0.04 eV, and 40 formation energies by 0.07 (root mean squares; 3 and 5% of the gap). From each method's conduction edge, 29 levels lay on average 0.57 eV higher in r²SCAN than in the RPA with G₀W₀'s edge, and 0.40 higher in HSE06 (19 and 14% of G₀W₀'s gap). DD-PBE0's and HISS's differed from the RPA's by 2 and 5% of it (root mean squares), though their gaps are 17% wider. Where the ionised vacancy barely stays at its site, how far it settles depends on the search. ", "lab_check": "We found no measured thermodynamic level or formation energy of this defect in an amorphous film, so those and their trends with composition are unchecked. In crystalline ZnO, each method makes the vacancy deep, with no stable +1 charge, as is observed. Its filled level's depth there was 32% (1.0 eV) less than its absorption peak's energy in HSE06, which misses our bar of 0.8 eV, and 9 to 11% less in DD-PBE0 and HISS. With no bar set, 53 neutral vacancies' filled levels in amorphous InGaZnO₄ were compared with the mean optical depths of states in two sorts of transistor, which were put down to vacancies only by comparison with DFT. On average HSE06's were 17 and 31% too shallow, DD-PBE0's 36 and 13% too deep, and HISS's within 15%. HSE06's gap of amorphous InGaZnO₄ is 21% under measured ones, and DD-PBE0's and HISS's are 8 to 9% over.", "cell": {"atoms": "In48 Zn24 O96", "side_Å": 13.0, "film's_density_g/cm³": 6.48}, "site": "cell 2, site 156 (In3Zn), an O that was chosen at random, apart from its cell's others", "that_O_in_the_perfect_film": {"its_metals_(and_how_many_O_each_has)": "Zn at 2.09 Å (4 O), In at 2.15 Å (6 O), In at 2.17 Å (5 O), In at 2.21 Å (6 O)", "Bader_charge_e": -1.28, "electron's_potential_energy_over_the_mean_at_O_eV": -0.01}, "cell's_gap_eV": {"r²SCAN": 0.71, "DD-PBE0": 2.46, "HISS": 2.69}, "calculated_static_permittivity_in_the_correction": 14.2, "charges": [{"charge": "+2", "starting_structures": "25, of which 4 went to another place or bonding", "has_settled_at_another_O_site": {"its_metals_(and_how_many_O_each_has)": "Zn at 1.90 Å (4 O), In at 2.10 Å (6 O), In at 2.17 Å (5 O), In at 2.28 Å (6 O)", "electron's_potential_energy_over_the_mean_at_O_eV": 0.05}, "from_the_chosen_site_Å": 3.06, "film's_change": {"furthest_move": "O by 3.01 Å", "move_over_0.5_Å": "3 O, 1 Zn and 1 In", "bonds_broken": "3 In–O and 2 Zn–O", "bonds_made": "4 In–O and 2 Zn–O"}, "formation_energy_eV": {"r²SCAN": 1.16, "DD-PBE0": 1.87, "HISS": 2.36}, "of_which_the_images'_correction_in_r²SCAN_eV": 0.37, "formation_energy_at_the_chosen_site,_before_it_settles_eV": {"r²SCAN": 2.82, "DD-PBE0": 3.57, "HISS": 4.12}, "to_add_for_a_free_energy_eV": {"for its O, against 0.2 bar of O₂": {"100 °C": -0.38}}}, {"charge": "+1", "starting_structures": "1, of which 1 gave electrons to the conduction band", "no_form": "r²SCAN found none here, and the hybrids weren't tried."}, {"charge": "0", "starting_structures": "59, of which 53 gave electrons to the conduction band and 6 went to another place or bonding", "no_form": "r²SCAN found none here, and the hybrids weren't tried."}], "level_(+2/0)_from_the_conduction_edge_eV": "None was found: in r²SCAN no starting structure held further electrons at the defect while that stayed at its site, so there it's a shallow donor.", "notes": ["HSE06's relaxation of the perfect film moved an atom by 0.8 Å, so its formation energies may include a change of the film's own."], "note_on_the_runs": "A run of rough relaxations has up to four, with the time of all and the steps of the longest.", "run_times": ["rough r²SCAN relaxations of a search, in our DFT code, 25 runs (167 to 168 atoms): 47 to 2,040 s each on 4 vCPUs (AMD EPYC, Intel Xeon).", "relaxations with a learned potential, and not DFT (167 atoms): 8 s on one shared H100.", "rough r²SCAN relaxations of a search, in our DFT code, 14 runs (167 to 168 atoms): 58 to 505 s each on 8 vCPUs (AMD EPYC).", "r²SCAN relaxation and single point, in our DFT code, 4 runs (167 to 168 atoms): 164 to 217 s each on 8 vCPUs (AMD EPYC).", "single points in HSE06, DD-PBE0, HISS, with the search for lower states, in our DFT code, 3 runs (167 to 168 atoms): 37 to 50 s each on one H200.", "HSE06 relaxation and single point, in our DFT code, 3 runs (167 to 168 atoms): 20 to 26 s each on one H200.", "the molecule O₂ in each method, in our DFT code (2 atoms): 246 s on 8 vCPUs (AMD EPYC).", "r²SCAN force constants by finite differences, in our DFT code (168 atoms): 171 s on 8 vCPUs (AMD EPYC).", "single points in r²SCAN, HSE06, DD-PBE0, HISS, with the search for lower states, in our DFT code (168 atoms): 145 s on one H200.", "single points in HSE06, with the search for lower states, in our DFT code (168 atoms): 40 s on one H200."]}